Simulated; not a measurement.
{"formula": "La6CoRhPt2", "space_group": "R3", "property": "relaxed structure and formation energy", "method": {"name": "r²SCAN", "program": "our DFT code", "known_error": "On alloys and other crystals with few anions or none in our tests, it missed measured formation enthalpies by 0.05 eV per atom and volumes by 1.5% on average. Its competing phases and elements may have used any of our builds. Put on one zero, their energies agreed within 0.13 meV per atom in nine of ten, but about one magnetic run in fifty ended in another state."}, "notes": ["DFT took every step of the relaxation. No distortion of lower symmetry was looked for, except any that an order of spins or orbitals brings, so the crystal may be unstable against one.", "The values with spin–orbit coupling rest on a further run, with no atom moved. All the others leave it out. In our tests on six compounds, our DFT code and VASP differed by 0.01 eV per atom on average in the coupling's effect on the formation energy.", "The hull is built from a list of measured and predicted phases of these elements, in the same method. Most of those were relaxed by a learned potential and then loosely by DFT, which in a few left the potential's cell as it was.", "In our tests the cohesive energies of 22 transition metals missed by 0.4 eV per atom on average, and a compound carries its elements' errors in proportion.", "The states at the Fermi level are averaged over about 0.1 eV.", "A label such as La1 counts that element's sites, in the structure's order.", "The formation energy is relative to double hcp La, ferromagnetic fcc Co (lower in r²SCAN than its usual form), fcc Rh and fcc Pt.", "Our list of phases has no other structure of this formula, so none was compared.", "r²SCAN puts the magnetic metals Cr, Fe and Co too low in energy beside many of their compounds, so one that has been made can seem unstable, most of all where that element is among its competing phases. In our tests, the formation energies of CoSb, Co₂P, Zr₂Co, HfCo₂, FeGe, FeSi and Cr₃Si lay about 0.1 to 0.2 eV per atom above measured ones, but those of Pt's alloys with Cr or Fe (CrPt₃, FePt, FePt₃ and Fe₃Pt) lay about as far below."], "values": {"formation_energy_eV_per_atom": -0.634, "energy_above_hull_meV_per_atom": 101, "cohesive_energy_eV_per_atom": 5.15, "band_gap_eV": 0.0, "states_at_fermi_level_per_eV_per_atom": 0.81, "unenhanced_sommerfeld_coefficient_mJ_per_K2_per_mol_of_atoms": 1.9, "density_g_per_cm3": 7.7, "volume_Å3_per_atom": 29.88, "magnetic_order": "none", "formation_energy_with_spin_orbit_eV_per_atom": -0.618, "band_gap_with_spin_orbit_eV": 0.0, "states_at_fermi_level_with_spin_orbit_per_eV_per_atom": 0.81, "dimensions_of_bonding": 3, "is_polar": true, "nearest_neighbours_Å": {"La–Co": 2.84, "La–Pt": 2.93, "La–Rh": 2.94}, "neighbours": {"La1": "1 Co at 2.84 Å, 2 Pt at 2.93 and 2.99 Å, 1 Rh at 2.94 Å and 12 La at 4.01 to 4.25 Å", "La2": "1 Co at 2.87 Å, 2 Pt at 2.93 and 2.98 Å, 1 Rh at 2.94 Å and 10 La at 3.94 to 4.27 Å", "Co": "6 La (3 at 2.84 and 3 at 2.87 Å) and 1 Pt at 3.22 Å", "Rh": "6 La at 2.94 Å and 1 Pt at 3.18 Å", "Pt1": "6 La (3 at 2.93 and 3 at 2.99 Å) and 1 Rh at 3.18 Å", "Pt2": "6 La (3 at 2.93 and 3 at 2.98 Å) and 1 Co at 3.22 Å"}, "lowest_mixture_of_other_formulas": [{"formula": "La7Pt3", "space_group": "P6_3mc", "share_of_atoms": 0.556, "formation_energy_eV_per_atom": -0.844, "structure_is_from": "the Materials Project"}, {"formula": "La5Rh3", "space_group": "P-1", "share_of_atoms": 0.267, "formation_energy_eV_per_atom": -0.67, "structure_is_from": "Alexandria"}, {"formula": "Co", "share_of_atoms": 0.1}, {"formula": "La4Pt3", "space_group": "R-3c", "share_of_atoms": 0.078, "formation_energy_eV_per_atom": -1.126, "structure_is_from": "Alexandria"}], "energy_above_that_mixture_meV_per_atom": 101}, "structure": {"cell": {"a": 7.206, "c": 19.93}, "sites": [["La", "9b", 0.0032, 0.6612, 0], ["La", "9b", 0.0006, 0.3159, 0.8316], ["Co", "3a", 0, 0, 0.7436], ["Rh", "3a", 0, 0, 0.245], ["Pt", "3a", 0, 0, 0.0855], ["Pt", "3a", 0, 0, 0.5821]], "relaxed_in": "r²SCAN", "before_relaxation": {"source": "a calculated one from the Alexandria database", "space_group": "R3", "cell": {"a": 7.227, "c": 19.981}, "sites": [["La", "9b", 0.0013, 0.6598, 0], ["La", "9b", 0.0019, 0.3173, 0.8316], ["Co", "3a", 0, 0, 0.7451], ["Rh", "3a", 0, 0, 0.2463], ["Pt", "3a", 0, 0, 0.0844], ["Pt", "3a", 0, 0, 0.5807]]}}, "notes_on_the_results": {"notes": ["No lower state came from starting with parallel or opposed spins."]}, "run_times": {"relaxation_and_ground_state": ["The learned potential PET-OMat, first guess at the structure, which DFT may not use (10 atoms): 13 s on 4 vCPUs (AMD EPYC).", "Our DFT code, r²SCAN single point, 13 runs (10 atoms): from 18 s (5×5×5 k-mesh, light settings) to 63 s (5×5×5 k-mesh, spin-polarised, light settings) on 4 vCPUs (AMD EPYC), summing to 8.6 min.", "Our DFT code, r²SCAN single point, 9 runs: from 15 s (10 atoms, 7×7×7 k-mesh) to 2.5 min (20 atoms, 64 k-points, spin-polarised, light settings) on 16 vCPUs (AMD EPYC), summing to 7.6 min.", "Our DFT code, r²SCAN relaxation, 3 runs (10 atoms): from 10 s (4×4×4 k-mesh, 3 steps) to 26 s (5×5×5 k-mesh, 8 steps) on 16 vCPUs (AMD EPYC), summing to 56 s.", "Our DFT code, r²SCAN single point with band energies (10 atoms, 196 k-points, bands at 145 k-points): 33 s on 16 vCPUs (AMD EPYC).", "Our DFT code, r²SCAN single point with density of states (10 atoms, 4×4×4 k-mesh, 8×8×8 k-mesh for the density of states): 12 s on 16 vCPUs (AMD EPYC).", "Our DFT code, r²SCAN+SOC single point with density of states (10 atoms, 4×4×4 k-mesh, 8×8×8 k-mesh for the density of states): 61 s on 16 vCPUs (AMD EPYC).", "Together these used 3.3 vCPU-hours."]}}